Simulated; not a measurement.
{"material": "amorphous Nd₀.₆B₀.₄O₁.₀₉N₀.₂₇ on GaN", "family": "amorphous insulators on GaN and silicon carbide", "design": {"channel": "GaN", "host": "Nd", "guest": "B", "share": 0.4, "nitrogen": 0.2}, "what": "one periodic stack of amorphous Nd₀.₆B₀.₄O₁.₀₉N₀.₂₇ and GaN(0001), with two interfaces", "formula": "Ga120Nd29B19H18N134O60", "method": "Quenched from the melt with the learned potential PET-MAD, and partly relaxed in r²SCAN (our DFT code) with the channel's inner planes held. The barriers use this stack's line-up, HSE06 edges for the channel, and dielectric-dependent PBE0 edges for the vibrating glass. The channel is two mirrored halves, whose backs are capped with hydrogen and face each other across a gap.", "check_against_measurements": {"summary": "Barriers for holes were compared with 18 photoemission values from three groups, mostly of simple oxides on GaN. A change of insulator within one group's values was 0.63 eV off, against 1.03 eV for predicting no change, but among the metal oxides alone it was hardly better than predicting no change. Barriers for electrons failed the same check (1.6 eV off, no better than no change), and oxynitrides, the interface's own dipole and the other properties are unchecked.", "properties": {"barrier for holes": {"bar": "missed, with an error in a change of 0.63 eV, where 0.5 was allowed and predicting no change gives 1.03", "least_change_taken_as_resolved": "0.65 eV"}}, "failed": {"barrier for electrons": "an error in a change of 1.63 eV, against a bar of 0.50 and 1.60 for predicting no change"}}, "known_limit": "Against 12 measured cases on GaN and SiC, ten of this method's conduction edges were within about 0.8 eV, as often high as low. MgO's was about 3 eV too low, and that of an oxide of Al and Ti 1.5 eV too high. So a change in the barrier for electrons between insulators was no better than predicting none. Where our DFT code holds a lanthanide's 4f shell in the core, it uses pslibrary's PAW files with an added f projector. That projector was set by agreement with VASP, so a repeat in VASP isn't wholly independent.", "caveats": ["The learned potential treated Nd as La. DFT has Nd with its 4f shell in the core, so the edges leave out any 4f levels.", "By our own rule, a cell is partly crystallised if its cations' strongest Bragg peak is over half a perfect crystal's. Glassy ones have 0.15 to 0.4 of it, and some lie between.", "The hybrid's gaps of these glasses can miss those of real films by about 2 eV either way. Silica's is 9.9 eV against a measured 8.9 (Afanas'ev and Stesmans, 2000), and MgO's barriers on GaN are 2.3 eV for holes and 0.1 for electrons, against a measured 1.2 and 2.8 (Supardan and colleagues, 2019)."], "quench_ps": 13.8, "partly_crystallised": false, "strongest_bragg_peak_of_the_cations": 0.129, "barriers_ev": {"electrons": 1.461, "holes": 0.576}, "r2scan_gap_at_one_k_point_ev": 1.749, "largest_force_left_ev_angstrom": 0.273, "structure_from_learned_potential": {"lattice_angstrom": [[9.567, 5.524, 0.0], [-9.567, 5.524, 0.0], [0.0, 0.0, 47.471]], "sites_fractional": [["Ga", 0.9896, 0.4955, 0.5901], ["Ga", 0.1692, 0.8272, 0.5936], ["Ga", 0.0026, 0.9992, 0.5934], ["Ga", 0.1681, 0.3372, 0.5968], ["Ga", 0.3353, 0.667, 0.5898], ["Ga", 0.3278, 0.1599, 0.5893], ["Ga", 0.502, 0.5045, 0.5877], ["Ga", 0.6708, 0.8367, 0.5902], ["Ga", 0.5019, 0.001, 0.593], ["Ga", 0.6597, 0.3296, 0.5899], ["Ga", 0.8384, 0.6705, 0.5896], ["Ga", 0.834, 0.1688, 0.5931], ["N", 0.164, 0.6598, 0.5783], ["N", 0.3327, 0.9948, 0.5777], ["N", 0.1654, 0.1694, 0.5791], ["N", 0.3316, 0.4994, 0.5774], ["N", 0.5017, 0.8361, 0.5779], ["N", 0.4949, 0.3326, 0.5773], ["N", 0.6718, 0.6709, 0.5768], ["N", 0.8364, 0.0023, 0.579], ["N", 0.6674, 0.1666, 0.5777], ["N", 0.8253, 0.4966, 0.5768], ["N", 0.0069, 0.8359, 0.578], ["N", 0.0011, 0.3339, 0.5791], ["Ga", 0.1662, 0.6662, 0.5365], ["Ga", 0.3331, 0.9984, 0.5366], ["Ga", 0.1659, 0.1676, 0.5373], ["Ga", 0.3313, 0.4987, 0.5363], ["Ga", 0.5003, 0.8344, 0.5363], ["Ga", 0.4993, 0.3329, 0.5357], ["Ga", 0.668, 0.6678, 0.5356], ["Ga", 0.8346, 0.001, 0.537], ["Ga", 0.6671, 0.1661, 0.5366], ["Ga", 0.8322, 0.4993, 0.5357], ["Ga", 0.0021, 0.8349, 0.5368], ["Ga", 0.0008, 0.333, 0.5374], ["N", 0.0, 0.5, 0.5228], ["N", 0.1667, 0.8333, 0.5228], ["N", 0.0, 0.0, 0.5228], ["N", 0.1667, 0.3333, 0.5228], ["N", 0.3333, 0.6667, 0.5228], ["N", 0.3333, 0.1667, 0.5228], ["N", 0.5, 0.5, 0.5228], ["N", 0.6667, 0.8333, 0.5228], ["N", 0.5, 0.0, 0.5228], ["N", 0.6667, 0.3333, 0.5228], ["N", 0.8333, 0.6667, 0.5228], ["N", 0.8333, 0.1667, 0.5228], ["Ga", 0.0, 0.5, 0.4816], ["Ga", 0.1667, 0.8333, 0.4816], ["Ga", 0.0, 0.0, 0.4816], ["Ga", 0.1667, 0.3333, 0.4816], ["Ga", 0.3333, 0.6667, 0.4816], ["Ga", 0.3333, 0.1667, 0.4816], ["Ga", 0.5, 0.5, 0.4816], ["Ga", 0.6667, 0.8333, 0.4816], ["Ga", 0.5, 0.0, 0.4816], ["Ga", 0.6667, 0.3333, 0.4816], ["Ga", 0.8333, 0.6667, 0.4816], ["Ga", 0.8333, 0.1667, 0.4816], ["N", 0.1667, 0.6667, 0.4681], ["N", 0.3333, 1.0, 0.4681], ["N", 0.1667, 0.1667, 0.4681], ["N", 0.3333, 0.5, 0.4681], ["N", 0.5, 0.8333, 0.4681], ["N", 0.5, 0.3333, 0.4681], ["N", 0.6667, 0.6667, 0.4681], ["N", 0.8333, 1.0, 0.4681], ["N", 0.6667, 0.1667, 0.4681], ["N", 0.8333, 0.5, 0.4681], ["N", 0.0, 0.8333, 0.4681], ["N", 1.0, 0.3333, 0.4681], ["Ga", 0.1667, 0.6667, 0.4269], ["Ga", 0.3333, 1.0, 0.4269], ["Ga", 0.1667, 0.1667, 0.4269], ["Ga", 0.3333, 0.5, 0.4269], ["Ga", 0.5, 0.8333, 0.4269], ["Ga", 0.5, 0.3333, 0.4269], ["Ga", 0.6667, 0.6667, 0.4269], ["Ga", 0.8333, 1.0, 0.4269], ["Ga", 0.6667, 0.1667, 0.4269], ["Ga", 0.8333, 0.5, 0.4269], ["Ga", 0.0, 0.8333, 0.4269], ["Ga", 1.0, 0.3333, 0.4269], ["N", 0.0, 0.5, 0.4134], ["N", 0.1667, 0.8333, 0.4134], ["N", 0.0, 0.0, 0.4134], ["N", 0.1667, 0.3333, 0.4134], ["N", 0.3333, 0.6667, 0.4134], ["N", 0.3333, 0.1667, 0.4134], ["N", 0.5, 0.5, 0.4134], ["N", 0.6667, 0.8333, 0.4134], ["N", 0.5, 0.0, 0.4134], ["N", 0.6667, 0.3333, 0.4134], ["N", 0.8333, 0.6667, 0.4134], ["N", 0.8333, 0.1667, 0.4134], ["Ga", 0.0, 0.5, 0.3722], ["Ga", 0.1667, 0.8333, 0.3722], ["Ga", 0.0, 0.0, 0.3722], ["Ga", 0.1667, 0.3333, 0.3722], ["Ga", 0.3333, 0.6667, 0.3722], ["Ga", 0.3333, 0.1667, 0.3722], ["Ga", 0.5, 0.5, 0.3722], ["Ga", 0.6667, 0.8333, 0.3722], ["Ga", 0.5, 0.0, 0.3722], ["Ga", 0.6667, 0.3333, 0.3722], ["Ga", 0.8333, 0.6667, 0.3722], ["Ga", 0.8333, 0.1667, 0.3722], ["N", 0.1667, 0.6667, 0.3587], ["N", 0.3333, 1.0, 0.3587], ["N", 0.1667, 0.1667, 0.3587], ["N", 0.3333, 0.5, 0.3587], ["N", 0.5, 0.8333, 0.3587], ["N", 0.5, 0.3333, 0.3587], ["N", 0.6667, 0.6667, 0.3587], ["N", 0.8333, 1.0, 0.3587], ["N", 0.6667, 0.1667, 0.3587], ["N", 0.8333, 0.5, 0.3587], ["N", 0.0, 0.8333, 0.3587], ["N", 1.0, 0.3333, 0.3587], ["H", 0.3333, 1.0, 0.3372], ["H", 0.1667, 0.1667, 0.3372], ["H", 0.3333, 0.5, 0.3372], ["H", 0.5, 0.8333, 0.3372], ["H", 0.6667, 0.6667, 0.3372], ["H", 0.6667, 0.1667, 0.3372], ["H", 0.8333, 0.5, 0.3372], ["H", 0.0, 0.8333, 0.3372], ["H", 1.0, 0.3333, 0.3372], ["Ga", 0.9976, 0.499, 0.0106], ["Ga", 0.1676, 0.8271, 0.9983], ["Ga", 0.9992, 0.9912, 0.9968], ["Ga", 0.146, 0.3146, 0.9975], ["Ga", 0.3275, 0.6506, 0.998], ["Ga", 0.3319, 0.156, 0.9987], ["Ga", 0.4897, 0.4783, 0.9998], ["Ga", 0.6664, 0.8372, 0.0018], ["Ga", 0.5035, 0.9954, 0.0014], ["Ga", 0.676, 0.3313, 0.9986], ["Ga", 0.8306, 0.6609, 0.0007], ["Ga", 0.856, 0.1758, 0.9972], ["N", 0.1693, 0.6637, 0.0138], ["N", 0.3336, 0.9903, 0.0134], ["N", 0.164, 0.1581, 0.0118], ["N", 0.3231, 0.4826, 0.0119], ["N", 0.4927, 0.8218, 0.0134], ["N", 0.5031, 0.3207, 0.0136], ["N", 0.6609, 0.6618, 0.0111], ["N", 0.8378, 1.0, 0.0126], ["N", 0.6766, 0.1627, 0.0118], ["N", 0.8308, 0.4995, 0.0159], ["N", 0.9999, 0.8264, 0.0125], ["N", 0.0005, 0.3355, 0.0173], ["Ga", 0.1701, 0.6696, 0.0555], ["Ga", 0.3334, 0.9993, 0.0544], ["Ga", 0.1665, 0.1655, 0.0536], ["Ga", 0.3312, 0.4971, 0.0537], ["Ga", 0.4986, 0.8316, 0.0547], ["Ga", 0.5002, 0.3309, 0.0544], ["Ga", 0.6653, 0.6658, 0.0541], ["Ga", 0.8352, 0.0012, 0.0541], ["Ga", 0.6692, 0.1669, 0.0537], ["Ga", 0.8305, 0.4997, 0.0567], ["Ga", 0.0006, 0.8334, 0.054], ["Ga", 0.0002, 0.3311, 0.0571], ["N", 0.0, 0.5, 0.0682], ["N", 0.1667, 0.8333, 0.0682], ["N", 0.0, 0.0, 0.0682], ["N", 0.1667, 0.3333, 0.0682], ["N", 0.3333, 0.6667, 0.0682], ["N", 0.3333, 0.1667, 0.0682], ["N", 0.5, 0.5, 0.0682], ["N", 0.6667, 0.8333, 0.0682], ["N", 0.5, 0.0, 0.0682], ["N", 0.6667, 0.3333, 0.0682], ["N", 0.8333, 0.6667, 0.0682], ["N", 0.8333, 0.1667, 0.0682], ["Ga", 0.0, 0.5, 0.1094], ["Ga", 0.1667, 0.8333, 0.1094], ["Ga", 0.0, 0.0, 0.1094], ["Ga", 0.1667, 0.3333, 0.1094], ["Ga", 0.3333, 0.6667, 0.1094], ["Ga", 0.3333, 0.1667, 0.1094], ["Ga", 0.5, 0.5, 0.1094], ["Ga", 0.6667, 0.8333, 0.1094], ["Ga", 0.5, 0.0, 0.1094], ["Ga", 0.6667, 0.3333, 0.1094], ["Ga", 0.8333, 0.6667, 0.1094], ["Ga", 0.8333, 0.1667, 0.1094], ["N", 0.1667, 0.6667, 0.1229], ["N", 0.3333, 1.0, 0.1229], ["N", 0.1667, 0.1667, 0.1229], ["N", 0.3333, 0.5, 0.1229], ["N", 0.5, 0.8333, 0.1229], ["N", 0.5, 0.3333, 0.1229], ["N", 0.6667, 0.6667, 0.1229], ["N", 0.8333, 1.0, 0.1229], ["N", 0.6667, 0.1667, 0.1229], ["N", 0.8333, 0.5, 0.1229], ["N", 0.0, 0.8333, 0.1229], ["N", 1.0, 0.3333, 0.1229], ["Ga", 0.1667, 0.6667, 0.1641], ["Ga", 0.3333, 1.0, 0.1641], ["Ga", 0.1667, 0.1667, 0.1641], ["Ga", 0.3333, 0.5, 0.1641], ["Ga", 0.5, 0.8333, 0.1641], ["Ga", 0.5, 0.3333, 0.1641], ["Ga", 0.6667, 0.6667, 0.1641], ["Ga", 0.8333, 1.0, 0.1641], ["Ga", 0.6667, 0.1667, 0.1641], ["Ga", 0.8333, 0.5, 0.1641], ["Ga", 0.0, 0.8333, 0.1641], ["Ga", 1.0, 0.3333, 0.1641], ["N", 0.0, 0.5, 0.1776], ["N", 0.1667, 0.8333, 0.1776], ["N", 0.0, 0.0, 0.1776], ["N", 0.1667, 0.3333, 0.1776], ["N", 0.3333, 0.6667, 0.1776], ["N", 0.3333, 0.1667, 0.1776], ["N", 0.5, 0.5, 0.1776], ["N", 0.6667, 0.8333, 0.1776], ["N", 0.5, 0.0, 0.1776], ["N", 0.6667, 0.3333, 0.1776], ["N", 0.8333, 0.6667, 0.1776], ["N", 0.8333, 0.1667, 0.1776], ["Ga", 0.0, 0.5, 0.2188], ["Ga", 0.1667, 0.8333, 0.2188], ["Ga", 0.0, 0.0, 0.2188], ["Ga", 0.1667, 0.3333, 0.2188], ["Ga", 0.3333, 0.6667, 0.2188], ["Ga", 0.3333, 0.1667, 0.2188], ["Ga", 0.5, 0.5, 0.2188], ["Ga", 0.6667, 0.8333, 0.2188], ["Ga", 0.5, 0.0, 0.2188], ["Ga", 0.6667, 0.3333, 0.2188], ["Ga", 0.8333, 0.6667, 0.2188], ["Ga", 0.8333, 0.1667, 0.2188], ["N", 0.1667, 0.6667, 0.2323], ["N", 0.3333, 1.0, 0.2323], ["N", 0.1667, 0.1667, 0.2323], ["N", 0.3333, 0.5, 0.2323], ["N", 0.5, 0.8333, 0.2323], ["N", 0.5, 0.3333, 0.2323], ["N", 0.6667, 0.6667, 0.2323], ["N", 0.8333, 1.0, 0.2323], ["N", 0.6667, 0.1667, 0.2323], ["N", 0.8333, 0.5, 0.2323], ["N", 0.0, 0.8333, 0.2323], ["N", 1.0, 0.3333, 0.2323], ["H", 0.3333, 1.0, 0.2538], ["H", 0.1667, 0.1667, 0.2538], ["H", 0.3333, 0.5, 0.2538], ["H", 0.5, 0.8333, 0.2538], ["H", 0.6667, 0.6667, 0.2538], ["H", 0.6667, 0.1667, 0.2538], ["H", 0.8333, 0.5, 0.2538], ["H", 0.0, 0.8333, 0.2538], ["H", 1.0, 0.3333, 0.2538], ["Nd", 0.9808, 0.3755, 0.7421], ["N", 0.9662, 0.1492, 0.7215], ["N", 0.5104, 0.0391, 0.6334], ["Nd", 0.2681, 0.7762, 0.7312], ["Nd", 0.003, 0.7952, 0.9273], ["Nd", 0.5948, 0.0025, 0.8689], ["Nd", 0.7964, 0.4331, 0.8774], ["O", 0.2918, 0.037, 0.7294], ["O", 0.6751, 0.0081, 0.9232], ["N", 0.7395, 0.1126, 0.7419], ["Nd", 0.2809, 0.0323, 0.8716], ["N", 0.9552, 0.5249, 0.8343], ["O", 0.1889, 0.8424, 0.8301], ["O", 0.8185, 0.7963, 0.8221], ["Nd", 0.3757, 0.3474, 0.6563], ["O", 0.3295, 0.1179, 0.9616], ["O", 0.3753, 0.3267, 0.7656], ["Nd", 0.2221, 0.2225, 0.7257], ["O", 0.3865, 0.6783, 0.6307], ["N", 0.6497, 0.2294, 0.8584], ["B", 0.2767, 0.8299, 0.8105], ["Nd", 0.183, 0.6429, 0.8561], ["O", 0.0091, 0.9936, 0.632], ["B", 0.5825, 0.4454, 0.8264], ["O", 0.4373, 0.0177, 0.9025], ["O", 0.0296, 0.2506, 0.829], ["B", 0.8149, 0.4972, 0.9502], ["B", 0.5667, 0.2077, 0.8336], ["O", 0.7945, 0.7841, 0.9067], ["N", 0.3853, 0.2672, 0.8924], ["B", 0.4853, 0.4085, 0.8964], ["O", 0.6109, 0.4615, 0.7156], ["Nd", 0.6252, 0.425, 0.7682], ["B", 0.9032, 0.2005, 0.8785], ["O", 0.1798, 0.7913, 0.6313], ["B", 0.4871, 0.1544, 0.6314], ["O", 0.6196, 0.4533, 0.9081], ["O", 0.0591, 0.9644, 0.7774], ["O", 0.241, 0.5112, 0.7352], ["O", 0.7423, 0.8881, 0.7843], ["O", 0.2268, 0.1476, 0.8344], ["Nd", 0.3658, 0.5537, 0.7836], ["Nd", 0.5081, 0.2208, 0.9345], ["O", 0.8069, 0.513, 0.6662], ["O", 0.4444, 0.7629, 0.7606], ["O", 0.6006, 0.2934, 0.6293], ["Nd", 0.065, 0.4446, 0.9378], ["B", 0.5972, 0.3344, 0.713], ["O", 0.9072, 0.5341, 0.9269], ["N", 0.4612, 0.528, 0.8919], ["O", 0.4686, 0.2237, 0.702], ["N", 0.7046, 0.3078, 0.7234], ["O", 0.4895, 0.4459, 0.962], ["B", 0.6259, 0.9615, 0.9492], ["B", 0.3979, 0.0793, 0.7106], ["O", 0.4311, 0.9875, 0.6987], ["B", 0.8196, 0.1095, 0.7174], ["O", 0.164, 0.7789, 0.8942], ["O", 0.6644, 0.8707, 0.9619], ["O", 0.044, 0.6244, 0.7493], ["B", 0.312, 0.5389, 0.7096], ["Nd", 0.8844, 0.6173, 0.711], ["Nd", 0.6073, 0.6362, 0.9387], ["O", 0.3001, 0.6212, 0.9594], ["O", 0.2365, 0.469, 0.8315], ["B", 0.8666, 0.5607, 0.6405], ["O", 0.9836, 0.3934, 0.6885], ["Nd", 0.9067, 0.0426, 0.9237], ["N", 0.1812, 0.3516, 0.6365], ["B", 0.3903, 0.6049, 0.8935], ["B", 0.6615, 0.1849, 0.7414], ["O", 0.3547, 0.1432, 0.6293], ["B", 0.8935, 0.4517, 0.8116], ["Nd", 0.9957, 0.1561, 0.6623], ["O", 0.4637, 0.7473, 0.8877], ["O", 0.1587, 0.7914, 0.9599], ["Nd", 0.5683, 0.9615, 0.784], ["O", 0.8338, 0.1739, 0.6319], ["O", 0.0805, 0.0431, 0.8863], ["O", 0.5578, 0.1569, 0.7618], ["O", 0.8397, 0.4057, 0.7873], ["N", 0.7421, 0.3612, 0.9608], ["O", 0.6323, 0.8014, 0.6303], ["O", 0.3264, 0.4345, 0.698], ["Nd", 0.9952, 0.734, 0.7881], ["O", 0.278, 0.8744, 0.7833], ["O", 0.5493, 0.5288, 0.8097], ["Nd", 0.532, 0.9001, 0.6658], ["O", 0.1969, 0.1473, 0.68], ["O", 0.9403, 0.8398, 0.7032], ["O", 0.6636, 0.5074, 0.8502], ["O", 0.3417, 0.7573, 0.818], ["N", 0.8364, 0.0657, 0.8712], ["O", 0.8132, 0.6198, 0.9609], ["Nd", 0.3348, 0.813, 0.9292], ["Nd", 0.8792, 0.9127, 0.7436], ["N", 0.0031, 0.2441, 0.9654], ["O", 0.2488, 0.5446, 0.8991], ["Nd", 0.3229, 0.1179, 0.7911], ["O", 0.6375, 0.8522, 0.8289], ["O", 0.9745, 0.9438, 0.9589], ["O", 0.1197, 0.719, 0.6904], ["O", 0.9361, 0.4909, 0.6295], ["O", 0.8623, 0.6672, 0.628], ["O", 0.3541, 0.6647, 0.6956], ["Nd", 0.6656, 0.7079, 0.8644], ["B", 0.1209, 0.3692, 0.8154], ["O", 0.5124, 0.5514, 0.627], ["Nd", 0.9894, 0.0321, 0.8361], ["Nd", 0.1529, 0.5695, 0.6583], ["Nd", 0.7644, 0.2798, 0.6653], ["O", 0.7539, 0.0656, 0.6906], ["O", 0.8124, 0.6678, 0.7583], ["Nd", 0.2234, 0.3169, 0.8716], ["Nd", 0.1174, 0.9088, 0.6631], ["B", 0.5105, 0.6734, 0.6298], ["N", 0.5469, 0.3079, 0.817], ["B", 0.7281, 0.8376, 0.8107], ["N", 0.9762, 0.3191, 0.8931], ["O", 0.1175, 0.3965, 0.7875], ["O", 0.5285, 0.9902, 0.9615], ["O", 0.4816, 0.0638, 0.8248]]}, "structure_after_r2scan": {"lattice_angstrom": [[9.567, 5.524, 0.0], [-9.567, 5.524, 0.0], [0.0, 0.0, 47.471]], "sites_fractional": [["Ga", 0.9911, 0.4988, 0.5905], ["Ga", 0.166, 0.8319, 0.5943], ["Ga", 0.0027, 0.0027, 0.595], ["Ga", 0.1682, 0.3398, 0.5962], ["Ga", 0.3328, 0.6691, 0.59], ["Ga", 0.3296, 0.1645, 0.5902], ["Ga", 0.5017, 0.5102, 0.5882], ["Ga", 0.6695, 0.8403, 0.5911], ["Ga", 0.5008, 0.0033, 0.5938], ["Ga", 0.6623, 0.3341, 0.5908], ["Ga", 0.8353, 0.6708, 0.5891], ["Ga", 0.834, 0.1731, 0.5948], ["N", 0.1636, 0.665, 0.5787], ["N", 0.3321, 0.9982, 0.5783], ["N", 0.1658, 0.1701, 0.5792], ["N", 0.3317, 0.5034, 0.577], ["N", 0.5008, 0.8386, 0.5781], ["N", 0.4971, 0.3379, 0.5781], ["N", 0.6706, 0.6753, 0.5768], ["N", 0.8362, 0.0058, 0.58], ["N", 0.6672, 0.1695, 0.5784], ["N", 0.8266, 0.4985, 0.5765], ["N", 0.0041, 0.8385, 0.5784], ["N", 0.0, 0.3361, 0.5791], ["Ga", 0.1661, 0.6668, 0.5368], ["Ga", 0.3332, 0.9989, 0.5371], ["Ga", 0.1659, 0.1674, 0.5376], ["Ga", 0.3313, 0.4992, 0.5363], ["Ga", 0.5004, 0.8349, 0.5367], ["Ga", 0.4996, 0.3336, 0.5363], ["Ga", 0.6677, 0.6685, 0.5358], ["Ga", 0.8347, 0.0016, 0.5377], ["Ga", 0.6673, 0.1665, 0.5372], ["Ga", 0.8322, 0.4992, 0.5358], ["Ga", 0.0021, 0.8357, 0.5372], ["Ga", 0.0003, 0.3331, 0.5376], ["N", 0.0, 0.5, 0.5228], ["N", 0.1667, 0.8333, 0.5228], ["N", 0.0, 0.0, 0.5228], ["N", 0.1667, 0.3333, 0.5228], ["N", 0.3333, 0.6667, 0.5228], ["N", 0.3333, 0.1667, 0.5228], ["N", 0.5, 0.5, 0.5228], ["N", 0.6667, 0.8333, 0.5228], ["N", 0.5, 0.0, 0.5228], ["N", 0.6667, 0.3333, 0.5228], ["N", 0.8333, 0.6667, 0.5228], ["N", 0.8333, 0.1667, 0.5228], ["Ga", 0.0, 0.5, 0.4816], ["Ga", 0.1667, 0.8333, 0.4816], ["Ga", 0.0, 0.0, 0.4816], ["Ga", 0.1667, 0.3333, 0.4816], ["Ga", 0.3333, 0.6667, 0.4816], ["Ga", 0.3333, 0.1667, 0.4816], ["Ga", 0.5, 0.5, 0.4816], ["Ga", 0.6667, 0.8333, 0.4816], ["Ga", 0.5, 0.0, 0.4816], ["Ga", 0.6667, 0.3333, 0.4816], ["Ga", 0.8333, 0.6667, 0.4816], ["Ga", 0.8333, 0.1667, 0.4816], ["N", 0.1667, 0.6667, 0.4681], ["N", 0.3333, 1.0, 0.4681], ["N", 0.1667, 0.1667, 0.4681], ["N", 0.3333, 0.5, 0.4681], ["N", 0.5, 0.8333, 0.4681], ["N", 0.5, 0.3333, 0.4681], ["N", 0.6667, 0.6667, 0.4681], ["N", 0.8333, 1.0, 0.4681], ["N", 0.6667, 0.1667, 0.4681], ["N", 0.8333, 0.5, 0.4681], ["N", 0.0, 0.8333, 0.4681], ["N", 1.0, 0.3333, 0.4681], ["Ga", 0.1667, 0.6667, 0.4269], ["Ga", 0.3333, 1.0, 0.4269], ["Ga", 0.1667, 0.1667, 0.4269], ["Ga", 0.3333, 0.5, 0.4269], ["Ga", 0.5, 0.8333, 0.4269], ["Ga", 0.5, 0.3333, 0.4269], ["Ga", 0.6667, 0.6667, 0.4269], ["Ga", 0.8333, 1.0, 0.4269], ["Ga", 0.6667, 0.1667, 0.4269], ["Ga", 0.8333, 0.5, 0.4269], ["Ga", 0.0, 0.8333, 0.4269], ["Ga", 1.0, 0.3333, 0.4269], ["N", 0.0, 0.5, 0.4134], ["N", 0.1667, 0.8333, 0.4134], ["N", 0.0, 0.0, 0.4134], ["N", 0.1667, 0.3333, 0.4134], ["N", 0.3333, 0.6667, 0.4134], ["N", 0.3333, 0.1667, 0.4134], ["N", 0.5, 0.5, 0.4134], ["N", 0.6667, 0.8333, 0.4134], ["N", 0.5, 0.0, 0.4134], ["N", 0.6667, 0.3333, 0.4134], ["N", 0.8333, 0.6667, 0.4134], ["N", 0.8333, 0.1667, 0.4134], ["Ga", 0.0, 0.5, 0.3722], ["Ga", 0.1667, 0.8333, 0.3722], ["Ga", 0.0, 0.0, 0.3722], ["Ga", 0.1667, 0.3333, 0.3722], ["Ga", 0.3333, 0.6667, 0.3722], ["Ga", 0.3333, 0.1667, 0.3722], ["Ga", 0.5, 0.5, 0.3722], ["Ga", 0.6667, 0.8333, 0.3722], ["Ga", 0.5, 0.0, 0.3722], ["Ga", 0.6667, 0.3333, 0.3722], ["Ga", 0.8333, 0.6667, 0.3722], ["Ga", 0.8333, 0.1667, 0.3722], ["N", 0.1667, 0.6667, 0.3587], ["N", 0.3333, 1.0, 0.3587], ["N", 0.1667, 0.1667, 0.3587], ["N", 0.3333, 0.5, 0.3587], ["N", 0.5, 0.8333, 0.3587], ["N", 0.5, 0.3333, 0.3587], ["N", 0.6667, 0.6667, 0.3587], ["N", 0.8333, 1.0, 0.3587], ["N", 0.6667, 0.1667, 0.3587], ["N", 0.8333, 0.5, 0.3587], ["N", 0.0, 0.8333, 0.3587], ["N", 1.0, 0.3333, 0.3587], ["H", 0.3333, 1.0, 0.3372], ["H", 0.1667, 0.1667, 0.3372], ["H", 0.3333, 0.5, 0.3372], ["H", 0.5, 0.8333, 0.3372], ["H", 0.6667, 0.6667, 0.3372], ["H", 0.6667, 0.1667, 0.3372], ["H", 0.8333, 0.5, 0.3372], ["H", 0.0, 0.8333, 0.3372], ["H", 1.0, 0.3333, 0.3372], ["Ga", 0.0006, 0.4996, 0.0093], ["Ga", 0.1677, 0.8281, 0.9976], ["Ga", 0.0012, 0.9947, 0.9955], ["Ga", 0.1459, 0.3186, 0.9963], ["Ga", 0.3358, 0.6593, 0.9955], ["Ga", 0.3339, 0.1578, 0.9976], ["Ga", 0.4911, 0.4815, 0.9987], ["Ga", 0.6696, 0.8399, 0.0021], ["Ga", 0.5053, 0.9982, 0.0008], ["Ga", 0.6752, 0.3334, 0.9968], ["Ga", 0.8304, 0.6619, 1.0], ["Ga", 0.8567, 0.179, 0.997], ["N", 0.1726, 0.6654, 0.0126], ["N", 0.3341, 0.9916, 0.013], ["N", 0.166, 0.1618, 0.0109], ["N", 0.3247, 0.4879, 0.0106], ["N", 0.4966, 0.8264, 0.0135], ["N", 0.5036, 0.3237, 0.0129], ["N", 0.6623, 0.6636, 0.0114], ["N", 0.8414, 0.0039, 0.0126], ["N", 0.6775, 0.167, 0.0112], ["N", 0.8331, 0.5005, 0.0147], ["N", 0.0001, 0.8286, 0.0117], ["N", 0.0023, 0.3365, 0.0174], ["Ga", 0.1707, 0.6697, 0.0547], ["Ga", 0.3335, 0.9995, 0.054], ["Ga", 0.1667, 0.1661, 0.0529], ["Ga", 0.3309, 0.4978, 0.0528], ["Ga", 0.4984, 0.8318, 0.0545], ["Ga", 0.5002, 0.3313, 0.0538], ["Ga", 0.6653, 0.6657, 0.054], ["Ga", 0.8361, 0.002, 0.0539], ["Ga", 0.6694, 0.1677, 0.0533], ["Ga", 0.8307, 0.4997, 0.0558], ["Ga", 0.0005, 0.8338, 0.0535], ["Ga", 0.0004, 0.3315, 0.0569], ["N", 0.0, 0.5, 0.0682], ["N", 0.1667, 0.8333, 0.0682], ["N", 0.0, 0.0, 0.0682], ["N", 0.1667, 0.3333, 0.0682], ["N", 0.3333, 0.6667, 0.0682], ["N", 0.3333, 0.1667, 0.0682], ["N", 0.5, 0.5, 0.0682], ["N", 0.6667, 0.8333, 0.0682], ["N", 0.5, 0.0, 0.0682], ["N", 0.6667, 0.3333, 0.0682], ["N", 0.8333, 0.6667, 0.0682], ["N", 0.8333, 0.1667, 0.0682], ["Ga", 0.0, 0.5, 0.1094], ["Ga", 0.1667, 0.8333, 0.1094], ["Ga", 0.0, 0.0, 0.1094], ["Ga", 0.1667, 0.3333, 0.1094], ["Ga", 0.3333, 0.6667, 0.1094], ["Ga", 0.3333, 0.1667, 0.1094], ["Ga", 0.5, 0.5, 0.1094], ["Ga", 0.6667, 0.8333, 0.1094], ["Ga", 0.5, 0.0, 0.1094], ["Ga", 0.6667, 0.3333, 0.1094], ["Ga", 0.8333, 0.6667, 0.1094], ["Ga", 0.8333, 0.1667, 0.1094], ["N", 0.1667, 0.6667, 0.1229], ["N", 0.3333, 1.0, 0.1229], ["N", 0.1667, 0.1667, 0.1229], ["N", 0.3333, 0.5, 0.1229], ["N", 0.5, 0.8333, 0.1229], ["N", 0.5, 0.3333, 0.1229], ["N", 0.6667, 0.6667, 0.1229], ["N", 0.8333, 1.0, 0.1229], ["N", 0.6667, 0.1667, 0.1229], ["N", 0.8333, 0.5, 0.1229], ["N", 0.0, 0.8333, 0.1229], ["N", 1.0, 0.3333, 0.1229], ["Ga", 0.1667, 0.6667, 0.1641], ["Ga", 0.3333, 1.0, 0.1641], ["Ga", 0.1667, 0.1667, 0.1641], ["Ga", 0.3333, 0.5, 0.1641], ["Ga", 0.5, 0.8333, 0.1641], ["Ga", 0.5, 0.3333, 0.1641], ["Ga", 0.6667, 0.6667, 0.1641], ["Ga", 0.8333, 1.0, 0.1641], ["Ga", 0.6667, 0.1667, 0.1641], ["Ga", 0.8333, 0.5, 0.1641], ["Ga", 0.0, 0.8333, 0.1641], ["Ga", 1.0, 0.3333, 0.1641], ["N", 0.0, 0.5, 0.1776], ["N", 0.1667, 0.8333, 0.1776], ["N", 0.0, 0.0, 0.1776], ["N", 0.1667, 0.3333, 0.1776], ["N", 0.3333, 0.6667, 0.1776], ["N", 0.3333, 0.1667, 0.1776], ["N", 0.5, 0.5, 0.1776], ["N", 0.6667, 0.8333, 0.1776], ["N", 0.5, 0.0, 0.1776], ["N", 0.6667, 0.3333, 0.1776], ["N", 0.8333, 0.6667, 0.1776], ["N", 0.8333, 0.1667, 0.1776], ["Ga", 0.0, 0.5, 0.2188], ["Ga", 0.1667, 0.8333, 0.2188], ["Ga", 0.0, 0.0, 0.2188], ["Ga", 0.1667, 0.3333, 0.2188], ["Ga", 0.3333, 0.6667, 0.2188], ["Ga", 0.3333, 0.1667, 0.2188], ["Ga", 0.5, 0.5, 0.2188], ["Ga", 0.6667, 0.8333, 0.2188], ["Ga", 0.5, 0.0, 0.2188], ["Ga", 0.6667, 0.3333, 0.2188], ["Ga", 0.8333, 0.6667, 0.2188], ["Ga", 0.8333, 0.1667, 0.2188], ["N", 0.1667, 0.6667, 0.2323], ["N", 0.3333, 1.0, 0.2323], ["N", 0.1667, 0.1667, 0.2323], ["N", 0.3333, 0.5, 0.2323], ["N", 0.5, 0.8333, 0.2323], ["N", 0.5, 0.3333, 0.2323], ["N", 0.6667, 0.6667, 0.2323], ["N", 0.8333, 1.0, 0.2323], ["N", 0.6667, 0.1667, 0.2323], ["N", 0.8333, 0.5, 0.2323], ["N", 0.0, 0.8333, 0.2323], ["N", 1.0, 0.3333, 0.2323], ["H", 0.3333, 1.0, 0.2538], ["H", 0.1667, 0.1667, 0.2538], ["H", 0.3333, 0.5, 0.2538], ["H", 0.5, 0.8333, 0.2538], ["H", 0.6667, 0.6667, 0.2538], ["H", 0.6667, 0.1667, 0.2538], ["H", 0.8333, 0.5, 0.2538], ["H", 0.0, 0.8333, 0.2538], ["H", 1.0, 0.3333, 0.2538], ["Nd", 0.9996, 0.4066, 0.7415], ["N", 0.9912, 0.1809, 0.722], ["N", 0.5092, 0.043, 0.634], ["Nd", 0.2901, 0.8172, 0.7322], ["Nd", 0.9916, 0.794, 0.9283], ["Nd", 0.5738, 0.029, 0.865], ["Nd", 0.7795, 0.4814, 0.8739], ["O", 0.3083, 0.0709, 0.7299], ["O", 0.6551, 0.9787, 0.9215], ["N", 0.7686, 0.1514, 0.743], ["Nd", 0.2667, 0.0701, 0.8727], ["N", 0.9635, 0.5732, 0.8344], ["O", 0.19, 0.8902, 0.8306], ["O", 0.8204, 0.8324, 0.8256], ["Nd", 0.3777, 0.3619, 0.6551], ["O", 0.3416, 0.1216, 0.9607], ["O", 0.3911, 0.3599, 0.7642], ["Nd", 0.2438, 0.2671, 0.7242], ["O", 0.3751, 0.6847, 0.6308], ["N", 0.6509, 0.2674, 0.859], ["B", 0.2911, 0.8854, 0.8136], ["Nd", 0.1917, 0.6911, 0.857], ["O", 0.0129, 0.0043, 0.6338], ["B", 0.5914, 0.4924, 0.8237], ["O", 0.4378, 0.0541, 0.9008], ["O", 0.0386, 0.2859, 0.8275], ["B", 0.8049, 0.5023, 0.948], ["B", 0.5845, 0.2551, 0.8324], ["O", 0.7972, 0.8035, 0.9074], ["N", 0.3704, 0.3035, 0.8926], ["B", 0.4737, 0.445, 0.8956], ["O", 0.6434, 0.5002, 0.7165], ["Nd", 0.6477, 0.4634, 0.7678], ["B", 0.8826, 0.1825, 0.877], ["O", 0.163, 0.802, 0.6324], ["B", 0.4966, 0.1648, 0.6327], ["O", 0.6094, 0.4842, 0.9064], ["O", 0.0736, 0.0036, 0.7812], ["O", 0.2587, 0.5279, 0.7339], ["O", 0.7828, 0.9587, 0.7889], ["O", 0.2424, 0.1842, 0.8322], ["Nd", 0.3753, 0.5721, 0.7814], ["Nd", 0.5026, 0.2568, 0.9313], ["O", 0.857, 0.5531, 0.6692], ["O", 0.4528, 0.7912, 0.762], ["O", 0.6147, 0.302, 0.6311], ["Nd", 0.037, 0.4348, 0.9334], ["B", 0.623, 0.3699, 0.7137], ["O", 0.8914, 0.5377, 0.9233], ["N", 0.4607, 0.573, 0.8923], ["O", 0.4898, 0.2614, 0.7039], ["N", 0.7293, 0.3395, 0.7232], ["O", 0.491, 0.4535, 0.9608], ["B", 0.6224, 0.9519, 0.949], ["B", 0.419, 0.116, 0.712], ["O", 0.4543, 0.0245, 0.7001], ["B", 0.845, 0.1438, 0.7186], ["O", 0.1605, 0.815, 0.8948], ["O", 0.6739, 0.8749, 0.9628], ["O", 0.0685, 0.6657, 0.7494], ["B", 0.331, 0.5695, 0.7082], ["Nd", 0.9081, 0.6631, 0.7136], ["Nd", 0.5896, 0.6525, 0.9381], ["O", 0.34, 0.6575, 0.9562], ["O", 0.2393, 0.5118, 0.8297], ["B", 0.879, 0.577, 0.641], ["O", 0.01, 0.417, 0.6882], ["Nd", 0.9041, 0.0505, 0.9215], ["N", 0.1855, 0.3554, 0.6352], ["B", 0.3698, 0.6293, 0.8921], ["B", 0.6851, 0.2186, 0.7419], ["O", 0.3667, 0.1604, 0.6301], ["B", 0.9044, 0.4957, 0.8118], ["Nd", 0.0091, 0.177, 0.663], ["O", 0.424, 0.7699, 0.885], ["O", 0.1537, 0.7927, 0.9591], ["Nd", 0.5818, 0.9918, 0.785], ["O", 0.8372, 0.1835, 0.6336], ["O", 0.0702, 0.0789, 0.8815], ["O", 0.5796, 0.1889, 0.7616], ["O", 0.8578, 0.4544, 0.7869], ["N", 0.7339, 0.3657, 0.9584], ["O", 0.6222, 0.8134, 0.6315], ["O", 0.3534, 0.4728, 0.6949], ["Nd", 0.02, 0.7657, 0.7883], ["O", 0.2915, 0.9134, 0.7851], ["O", 0.5666, 0.568, 0.8032], ["Nd", 0.5581, 0.9334, 0.6683], ["O", 0.2118, 0.1728, 0.6801], ["O", 0.9632, 0.8819, 0.705], ["O", 0.6509, 0.5566, 0.8491], ["O", 0.3675, 0.8331, 0.8253], ["N", 0.8025, 0.0555, 0.8663], ["O", 0.8095, 0.6251, 0.9598], ["Nd", 0.3403, 0.8524, 0.9287], ["Nd", 0.9058, 0.9551, 0.7475], ["N", 0.9984, 0.2555, 0.9645], ["O", 0.2246, 0.5529, 0.8961], ["Nd", 0.3464, 0.161, 0.7912], ["O", 0.616, 0.8581, 0.825], ["O", 0.985, 0.9611, 0.957], ["O", 0.1408, 0.758, 0.6921], ["O", 0.946, 0.5041, 0.6296], ["O", 0.8361, 0.6532, 0.6271], ["O", 0.3673, 0.699, 0.6964], ["Nd", 0.6684, 0.764, 0.8664], ["B", 0.1287, 0.4064, 0.8139], ["O", 0.508, 0.565, 0.627], ["Nd", 0.0046, 0.0666, 0.8275], ["Nd", 0.1596, 0.6106, 0.6603], ["Nd", 0.7935, 0.3135, 0.6675], ["O", 0.777, 0.1028, 0.6915], ["O", 0.8352, 0.7109, 0.7595], ["Nd", 0.2022, 0.343, 0.8702], ["Nd", 0.1332, 0.9402, 0.6662], ["B", 0.501, 0.6843, 0.6307], ["N", 0.5678, 0.356, 0.8156], ["B", 0.7348, 0.8735, 0.8124], ["N", 0.969, 0.2866, 0.8944], ["O", 0.1275, 0.4269, 0.7854], ["O", 0.5318, 0.988, 0.9615], ["O", 0.5105, 0.1142, 0.8213]]}, "definitions": "The barrier for holes is the channel's valence edge less the insulator's, and that for electrons is the insulator's conduction edge less the channel's. By our own rule, the glass's valence edge passes over one filled level for every 20 anions, which in oxides usually puts it 0.2 to 0.7 eV under the highest, and with nitrogen can put it further. Its conduction edge passes over up to as many empty levels that are spread over fewer than ten atoms.", "run_times": ["r²SCAN and HSE06 on the channel's crystal in our DFT code (4 atoms): 11 s on 16 vCPUs (Intel Xeon).", "melt, quench and vibrations of the glass with PET-MAD, 6 runs (106 atoms): 1,444 to 1,921 s each on 4 vCPUs (AMD EPYC).", "r²SCAN relaxation of the glass in our DFT code, 6 runs (106 atoms): 229 to 517 s each on 16 vCPUs (AMD EPYC, Intel Xeon).", "levels of the glass in our DFT code, once with HSE06 and twice with dielectric-dependent PBE0, 6 runs (106 atoms): 232 to 875 s each on 16 vCPUs (AMD EPYC, Intel Xeon).", "melt and quench of the insulator on the channel with PET-MAD, 10 runs (290 atoms): 1,197 to 2,632 s each on 16 vCPUs (AMD EPYC).", "r²SCAN relaxation of the stack in our DFT code, 10 runs (380 atoms): 529 to 1,975 s each on 16 vCPUs (AMD EPYC, Intel Xeon)."]}